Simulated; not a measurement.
{"formula": "AgAsSe2", "space_group": "R-3m", "property": "relaxed structure and ground state", "method": {"name": "optB86b-vdW", "program": "VASP 6.6.1", "in_general": "The crystal is relaxed with density functional theory in VASP, a plane-wave PAW code, using optB86b-vdW, a nonlocal van der Waals functional, with spin. DFT starts from a learned potential's guess (PET-MAD or PET-OMat) where that lies near the starting structure, and from the starting structure too where the guess goes far. A few collinear magnetic orders are tried wherever a moment survives, and the relaxation keeps the starting symmetry unless such an order lowers it. All this is at 0 K, for perfectly ordered crystals, without zero-point energy, spin–orbit coupling or a Hubbard U. VASP gives the energies, forces and stresses, and our own optimiser moves the atoms and the cell, with the stress corrected for the finite cutoff."}, "structure": {"cell": {"a": 3.903, "c": 19.399}, "sites": [["Ag", "3a", 0, 0, 0], ["As", "3b", 0, 0, 0.5], ["Se", "6c", 0, 0, 0.2468]], "relaxed_in": "optB86b-vdW", "starting_structure": "a measured one from the Crystallography Open Database", "before_relaxation": {"space_group": "R-3m", "cell": {"a": 3.915, "c": 20.376}, "sites": [["Ag", "3a", 0, 0, 0], ["As", "3b", 0, 0, 0.5], ["Se", "6c", 0, 0, 0.24]]}}, "values": {"volume_Å3_per_atom": 21.33, "density_g_per_cm3": 6.63, "formation_energy_eV_per_atom": -0.082, "band_gap_eV": 0.0, "magnetic_order": "none"}, "measured": ["Measured at an unlisted temperature: a = 3.915 Å and c = 20.376 Å (Izvestiya Vysshikh Uchebnykh Zavedenii, Khimiya i Khimicheskaya Tekhnologiya 28, 7, 1985; COD 1509200). The relaxed volume is 5.4% smaller. In the measured cell, the relaxed fractional coordinates put every atom within 0.14 Å of its measured place. One Ag atom's 6 nearest Se in the measured crystal lie at a mean of 2.95 Å, and in the relaxed one the same atoms lie at a mean of 2.81 Å. Either the calculation or the measurement may be at fault, since published coordinates are often much less sure than the cell."], "notes_on_the_results": {"notes": ["Relaxed AgAsSe₂: space group R-3m, 4 atoms in the primitive cell, 21.33 Å³ per atom, 6.63 g/cm³", "Neighbours: Ag has 6 Se at 2.81 Å [AgSe₆ octahedron]. As has 6 Se at 2.74 Å [AsSe₆ octahedron]. Se has 3 As at 2.74 Å and 3 Ag at 2.81 Å. The shortest Ag–Ag distance is 3.90 Å.", "Formation energy: −0.082 eV per atom, from fcc Ag (space group Fm-3m), grey As (space group R-3m) and trigonal Se (space group P3_121).", "Magnetism: no moments. No lower state came from starting with parallel spins.", "Band gap (optB86b-vdW): none, as the valence and conduction bands overlap, by at least 0.15 eV. The density of states at the Fermi level, averaged over about 0.1 eV, is 0.11 per eV per atom."]}, "run_times": {"this_calculation": ["VASP, optB86b-vdW single point, 3 runs (4 atoms, light settings): from 12 s (256 k-points) to 40 s (256 k-points, spin-polarised) on 16 vCPUs, summing to 67 s.", "The learned potential PET-OMat, finite-difference Hessian to precondition DFT's relaxation, 3 runs (4 atoms): 11 s each on 4 vCPUs (AMD EPYC), summing to 33 s.", "VASP, optB86b-vdW relaxation, 3 runs (4 atoms, 3 steps): from 54 s (256 k-points) to 4.8 min (1,372 k-points) on 16 vCPUs, summing to 6.6 min.", "VASP, optB86b-vdW single point with band energies (4 atoms, 500 k-points, bands at 757 k-points): 2.4 min on 16 vCPUs (AMD EPYC).", "Together these used 2.7 vCPU-hours."]}}